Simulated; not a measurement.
{"formula": "AuIn3Sn2S8", "space_group": "R3m", "property": "plasma frequency and Fermi velocity", "method": {"name": "r²SCAN", "program": "The DFT code and BoltzTraP2 26.3.1", "known_error": "In our tests on 28 metals, its plasma frequencies missed the measured ones by 13% in the median and were mostly too high, most of all in the magnets Fe and FeSn, at 1.7 and 2.6 times the measured."}, "notes": ["BoltzTraP2 interpolated the bands from 189 irreducible k-points. The sums over the Fermi surface are at 300 K, without spin–orbit coupling. The plasma frequency is Drude's, unscreened. All electrons are taken to have one mean free path λ, which isn't calculated. Correlations that make electrons heavier are left out."], "caution": "Some of these results are doubtful; see the notes after them.", "structure": {"cell": {"a": 7.955, "c": 18.113}, "sites": [["Au", "3a", 0, 0, 0], ["In", "9b", 0.1644, 0.8356, 0.2125], ["Sn", "3a", 0, 0, 0.372], ["Sn", "3a", 0, 0, 0.7736], ["S", "3a", 0, 0, 0.1369], ["S", "3a", 0, 0, 0.6264], ["S", "9b", 0.1431, 0.8569, 0.4613], ["S", "9b", 0.1765, 0.8235, 0.9581]], "relaxed_in": "r²SCAN", "starting_structure": "a calculated one from the Alexandria database"}, "values": {"plasma_frequency_eV": 0.69, "rms_fermi_velocity_1e5_m_per_s": 2.6, "resistivity_times_mean_free_path_1e-16_ohm_m2": 285, "lowest_plasma_frequency_eV": 0.42, "highest_plasma_frequency_eV": 0.8, "resistivity_times_mean_free_path_along_best_axis_1e-16_ohm_m2": 212, "resistivity_times_mean_free_path_along_worst_axis_1e-16_ohm_m2": 915}, "ground_state": {"method": "r²SCAN", "program": "dft", "energy_above_hull_meV_per_atom": 85, "magnetic_order": "none"}, "notes_on_the_results": {"notes": ["The plasma frequency is 0.80 eV in the ab plane and 0.42 along c, with a root mean square of 0.69. On their own k-mesh, these sums have 0.064 states per eV and atom at the Fermi level.", "The resistivity times λ is 212 × 10⁻¹⁶ Ω m² in the ab plane and 915 along c, with a harmonic mean of 285.", "In this method it has few carriers, whose number rests on a slight overlap of the bands, so these figures are only rough.", "The remaining notes are on the crystal's structure and ground state.", "The ground state's bands, in r²SCAN, touch or overlap only slightly, and that functional can close a real gap."]}, "run_times": {"this_property": ["r²SCAN single point with band energies, 5 runs (14 atoms, 175 k-points): from 10 s (bands at 32 k-points) to 42 s (bands at 320 k-points) on 16 vCPUs (AMD EPYC), summing to 2.1 min.", "BoltzTraP2, band interpolation and Boltzmann transport, 3 runs (14 atoms, 3 bands): from 2 s (32 irreducible k-points) to 3 s (189 irreducible k-points) on 4 vCPUs (AMD EPYC), summing to 7 s.", "Together these used 34 vCPU-minutes."]}}